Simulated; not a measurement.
{"formula": "Mg14HfSn", "space_group": "Amm2", "property": "orbital make-up of the electronic states", "method": {"name": "r²SCAN, with Löwdin's projections of the states", "program": "our DFT code", "known_error": "In our tests on 61 crystals, our DFT code and VASP agreed within 0.05 eV on a centre and 1 point on a share nine times in ten, but another choice of orbitals often changes a share by 10 to 60% of itself, and typically moves a centre by 0.1 eV, or by 0.3 for an early metal's d and 0.7 for a metal's p."}, "notes": ["Our DFT code projects the states on free atoms' orbitals, made orthogonal by Löwdin's method, and our own script averages over energy, so counts and shares are approximate.", "A shell's centre is the mean energy of the middle 80% of its filled states, over all its element's atoms, and its marks are the means around their 10% and 90% points. Its count includes its share of the bonds, so a formally empty shell has one too.", "Energies are from the Fermi level, and states are counted down to −17 eV. A shell may have gaps between its marks, so its centre is a mean and needn't be a level. Weight in a distant band can pull a mark far out, and the centre too.", "Densities of states are of both spins, and are converged to about 5%, except beside narrow peaks and in dips. Those at the Fermi level are averaged over about 0.1 eV, so beside a steep edge they take in its tail.", "These states are calculated without spin–orbit coupling, which would split Hf 5d and Sn 5p."], "caution": "Some of these results are doubtful; see the notes after them.", "values": {"filled_shells": {"Hf 5d": {"electrons_per_atom": 3.8, "centre_eV": -1.46, "lower_mark_eV": -3.9, "upper_mark_eV": -0.3}, "Sn 5s": {"electrons_per_atom": 1.7, "centre_eV": -7.82, "lower_mark_eV": -8.8, "upper_mark_eV": -3.5}, "Sn 5p": {"electrons_per_atom": 3.9, "centre_eV": -3.12, "lower_mark_eV": -5.3, "upper_mark_eV": -1.1}}, "states_at_the_fermi_level_per_eV_per_atom": 0.43, "mean_states_per_eV_per_atom_in_ranges_from_the_fermi_level": {"−1.5 to 0 eV": 0.42, "−0.3 to 0 eV": 0.44, "0 to 0.3 eV": 0.46, "0 to 1.5 eV": 0.47}, "shares_at_the_fermi_level_percent": {"Hf 5d": 22, "Sn 5p": 4, "the rest": 74}, "states_at_the_fermi_level_per_eV_per_atom_of_its_element": {"Hf 5d": 1.48, "Sn 5s": 0.03, "Sn 5p": 0.26}}, "structure": {"cell": {"a": 10.329, "b": 6.205, "c": 11.106}, "sites": [["Mg", "2a", 0, 0, 0], ["Mg", "2a", 0, 0, 0.4998], ["Mg", "4c", 0.251, 0, 0.1628], ["Mg", "4c", 0.2501, 0, 0.6605], ["Mg", "4d", 0, 0.2506, 0.7498], ["Mg", "4e", 0.5, 0.2481, 0.7504], ["Mg", "8f", 0.25, 0.2451, 0.4129], ["Hf", "2b", 0.5, 0, 0.5016], ["Sn", "2b", 0.5, 0, 0.9987]], "relaxed_in": "r²SCAN", "starting_structure": "a calculated one from the Alexandria database"}, "ground_state": {"method": "r²SCAN", "program": "our DFT code", "energy_above_hull_meV_per_atom": 62, "magnetic_order": "none"}, "notes_on_the_results": {"notes": ["Within 1.5 eV of the Fermi level the density of states, per eV and atom and averaged over about 0.1 eV, is highest (0.51) at +1.25 eV. Within 1.5 eV of the Fermi level it is lowest (0.33) at −0.80 eV.", "The rest of the states lies in shells that aren't named, such as most elements' outer s, or in no orbital, as between the atoms. At the Fermi level it is so large that the named shells are a poor description. Most metals' empty p shells aren't projected on, so their neighbours' counts and shares take in part of that weight.", "The remaining notes are on the crystal's structure and ground state.", "Learned potentials relaxed some other structures of this formula and put them higher, and DFT didn't calculate them, so one may still be lower."]}, "run_times": {"this_property": ["Our DFT code, r²SCAN single point with density of states (16 atoms, 196 k-points, 1,008-point k-mesh for the density of states): 3.5 min on 16 vCPUs (Intel Xeon)."]}}